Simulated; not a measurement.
{"formula": "Sr3Ag2In9", "space_group": "Immm", "property": "electric field gradients and quadrupole couplings", "method": {"name": "r²SCAN", "program": "dft", "known_error": "In our tests on 74 crystals, 83 quadrupole couplings of various elements lay typically 10% from the measured ones, and within 25% four times in five, though small ones can be far off."}, "notes": ["The gradients are for atoms at rest. Vzz is the tensor's principal value of largest size. A coupling is the size of eQVzz/h, for the isotope's tabulated quadrupole moment Q (Stone, IAEA, INDC(NDS)-0833, 2021). A site's number counts its element's sites in the structure's order.", "Spin–orbit coupling is left out, which can move the gradients at and beside In. In our tests it moved some heavy elements' by next to nothing, and Bi's in Bi₂Se₃ by over half."], "caution": "Some of these results are doubtful; see the notes after them.", "values": {"sites": {"Sr1": {"Vzz_1e21_V_per_m2": 1.33, "asymmetry": 0.77, "isotope": "87Sr", "quadrupole_coupling_size_MHz": 9.79, "highest_NQR_line_MHz": 1.55}, "Sr2": {"Vzz_1e21_V_per_m2": 1.4, "asymmetry": 0.51, "isotope": "87Sr", "quadrupole_coupling_size_MHz": 10.4, "highest_NQR_line_MHz": 1.69}, "Ag": {"Vzz_1e21_V_per_m2": -1.07, "asymmetry": 0.42}, "In1": {"Vzz_1e21_V_per_m2": -2.63, "asymmetry": 0.35, "Vzz_axis": "along c", "isotope": "115In", "quadrupole_coupling_size_MHz": 49.2, "highest_NQR_line_MHz": 8.11}, "In2": {"Vzz_1e21_V_per_m2": 8.86, "asymmetry": 0.87, "Vzz_axis": "at 79° to its shortest bond (to In)", "isotope": "115In", "quadrupole_coupling_size_MHz": 165, "highest_NQR_line_MHz": 25.8}, "In3": {"Vzz_1e21_V_per_m2": -2.94, "asymmetry": 0.84, "Vzz_axis": "along a", "isotope": "115In", "quadrupole_coupling_size_MHz": 54.8, "highest_NQR_line_MHz": 8.59}}}, "structure": {"cell": {"a": 4.849, "b": 10.798, "c": 14.137}, "sites": [["Sr", "2a", 0, 0, 0], ["Sr", "4i", 0, 0, 0.3038], ["Ag", "4h", 0, 0.1867, 0.5], ["In", "2d", 0.5, 0, 0.5], ["In", "8l", 0, 0.2832, 0.1402], ["In", "8l", 0, 0.3658, 0.346]], "relaxed_in": "r²SCAN", "starting_structure": "a calculated one from the Alexandria database"}, "ground_state": {"method": "r²SCAN", "program": "dft", "energy_above_hull_meV_per_atom": 2, "magnetic_order": "none"}, "notes_on_the_results": {"notes": ["By Löwdin's projections, In1's p orbital along the axis of Vzz holds 0.73 electrons, and the two across it 0.79 each on average; In2's p orbital along the axis of Vzz holds 0.62 electrons, and the two across it 0.75 each on average; In3's p orbital along the axis of Vzz holds 0.76 electrons, and the two across it 0.74 each on average. These counts move charge from anions to cations, so they compare only between sites with like neighbours, and to about 0.03 electron. In our tests an imbalance of under 0.2 electron followed the gradient poorly.", "At Sr1, Sr2 and Ag, a coarser mesh of k-points may change the gradient by up to a quarter, or by 0.04 × 10²¹ V/m² where it is small.", "Where the asymmetry is near 1, Vzz's sign and axis say little."]}, "run_times": {"this_property": ["r²SCAN single point with electric field gradients, 2 runs (14 atoms): 14 s (288 k-points) and 20 s (640 k-points) on 16 vCPUs (AMD EPYC).", "r²SCAN single point (14 atoms, 288 k-points): 21 s on 16 vCPUs (AMD EPYC).", "Together these used 15 vCPU-minutes."]}}